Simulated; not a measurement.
{"formula": "La3TiO6", "space_group": "Cmc2_1", "property": "electronic permittivity and Born charges", "method": {"name": "HSE06 perturbation theory, with the ions held, on the structure from r²SCAN+U (U = 1.4 eV on Ti), in its magnetic order", "program": "dft", "known_error": "In our tests of HSE06 on 15 magnetic insulators, beside four in which it gave no value or didn't finish, the electronic permittivity was typically 6% from the measured one, and no crystal's mean error was much over 10%, except in two compounds of Eu, whose values were 20 and 51% too high."}, "notes": ["The indices and the reflectance, at normal incidence, hold well below the gap and above the vibrations, and the polarisability is by Clausius and Mossotti's relation. A single permittivity is a mean over directions, and the single index and the reflectance follow from the mean electronic permittivity. The principal indices are listed lowest first, and the birefringence is their spread.", "Tensors have x along a and y in the plane of a and b, and a Born tensor is that of the atom at its site's listed position, with a row for each direction of the field. An element's sites are numbered in the structure's order.", "The remaining notes are on the crystal's structure and ground state.", "r²SCAN+U can choose the wrong magnetic order, or give one to a crystal that really has none.", "A U can give moments to a compound with one d electron that really has none, as it does the metal SrVO₃, and VO₂, whose ions really pair."], "caution": "Some of these results are doubtful; see the notes after them.", "values": {"electronic_permittivity": 4.21, "refractive_index": 2.05, "principal_refractive_indices": [2.004, 2.072, 2.078], "birefringence": 0.075, "reflectance_below_the_gap": 0.119, "electronic_polarisability_Å3_per_formula_unit": 19.9, "electronic_permittivity_tensor": [[4.01, 0, 0], [0, 4.29, 0], [0, 0, 4.32]], "born_charges_e": [{"site": "La1", "mean": 4.08, "tensor": [[3.75, 0, 0], [0, 4.24, -0.43], [0, -0.08, 4.24]]}, {"site": "La2", "mean": 4.15, "tensor": [[4.24, 0.44, 0.56], [0.35, 4.05, -0.29], [-0.01, 0.14, 4.16]]}, {"site": "Ti", "mean": 3.51, "tensor": [[3.28, 0, 0], [0, 3.11, -0.27], [0, 0.25, 4.15]]}, {"site": "O1", "mean": -2.62, "tensor": [[-2.24, 0, 0], [0, -1.98, 0.07], [0, -0.5, -3.66]]}, {"site": "O2", "mean": -2.52, "tensor": [[-2.31, 0, 0], [0, -3.04, -0.59], [0, -0.22, -2.21]]}, {"site": "O3", "mean": -2.68, "tensor": [[-2.73, 0.56, -0.18], [0.9, -2.71, 0.15], [-0.25, -0.16, -2.6]]}, {"site": "O4", "mean": -2.7, "tensor": [[-2.75, -0.12, -0.14], [-0.04, -2.51, -0.15], [-0.19, -0.16, -2.83]]}]}, "structure": {"cell": {"a": 9.491, "b": 11.822, "c": 5.757}, "sites": [["La", "4a", 0, 0.1045, 0], ["La", "8b", 0.1947, 0.3925, 0.0385], ["Ti", "4a", 0, 0.308, 0.5735], ["O", "4a", 0, 0.2818, 0.2435], ["O", "4a", 0, 0.4488, 0.7486], ["O", "8b", 0.1579, 0.2435, 0.7395], ["O", "8b", 0.1586, 0.0115, 0.2719]], "relaxed_in": "r²SCAN+U (U = 1.4 eV on Ti)", "starting_structure": "a calculated one from the Alexandria database"}, "ground_state": {"method": "r²SCAN+U", "program": "dft", "energy_above_hull_meV_per_atom": 75, "magnetic_order": "ferromagnetic", "kind_of_order_is_decided_in_this_method": false}, "notes_on_the_results": {"notes": ["Where the gap without exact exchange is narrow or closed, as it is here, HSE06's electronic permittivity can be far off.", "The structure's stability wasn't tested in HSE06. In r²SCAN+U a vibration at Γ is imaginary, at 63i cm⁻¹.", "The remaining notes are on the crystal's structure and ground state.", "The magnetic order is undecided, since the lowest states are too close to rank with confidence.", "The gap depends on the order: in r²SCAN+U and on the same k-points, another state, with opposed spins and no net moment, has a gap that is 0.06 eV wider."]}, "run_times": {"this_property": ["HSE06 single point (20 atoms, 32 k-points, spin-polarised): 7.3 min on 16 vCPUs (AMD EPYC).", "HSE06 DFPT permittivity and Born charges with their ground state (20 atoms, 32 k-points, spin-polarised): 37 min on 32 vCPUs (AMD EPYC).", "Together these used 22 vCPU-hours."]}}